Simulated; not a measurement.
{"formula": "LaFeSi2", "space_group": "Cmcm", "property": "pair of antisites", "of": {"defect": "Fe and Si on each other's sites", "charge": 0}, "method": {"name": "r²SCAN supercell, relaxed in a fixed cell", "program": "dft", "known_error": "It wasn't checked against measurement; in our tests larger cells changed it by up to 0.52 eV, and may change it by more where the two atoms aren't neighbours or leave their sites."}, "notes": ["Two nearby atoms of unlike elements, from among Fe, La and Si, were exchanged in an antiferromagnetic supercell of 64 atoms that repeats every 10.7 Å, and all atoms were relaxed in the fixed cell.", "An element's sites are numbered in the order in which the structure lists them.", "The remaining notes are on the crystal's structure and ground state.", "r²SCAN puts the magnetic metals Cr, Fe and Co too low in energy beside many of their compounds, so one that has been made can seem unstable, most of all where that element is among its competing phases.", "r²SCAN can give a metal moments that are too large, or that the real one lacks, and can choose the wrong order."], "caution": "Some of these results are doubtful; see the notes after them.", "values": {"energy_to_exchange_two_nearby_atoms_eV": 1.41}, "structure": {"cell": {"a": 4.224, "b": 17.22, "c": 4.091}, "sites": [["La", "4c", 0, 0.1051, 0.25], ["Fe", "4c", 0, 0.7498, 0.25], ["Si", "4c", 0, 0.3158, 0.25], ["Si", "4c", 0, 0.4632, 0.25]], "relaxed_in": "r²SCAN", "starting_structure": "a calculated one from the Materials Project"}, "ground_state": {"method": "r²SCAN", "program": "dft", "energy_above_hull_meV_per_atom": 3, "magnetic_order": "antiferromagnetic"}, "notes_on_the_results": {"notes": ["Those differ slightly, which adds to the error of any difference between the runs, and can by itself fail a check.", "The cheapest pair that stays exchanged is Fe–Si2 (4.20 Å), whose exchange takes 1.41 eV.", "The mean distance to the atoms that were nearest to each site goes from 2.37 to 2.49 Å with Si on Fe's site (4 Si) and from 2.45 to 2.35 Å with Fe on Si2's site (3 Si).", "The exchanged atoms' moments: Fe +2.4 μB, against +2.3 on its own site. Each is counted in a sphere whose size follows the atom's shortest bond, so part of a change can come from that. It has a net moment of 0.23 μB.", "A learned potential (PET-OMat) gave DFT its first guesses, and found no other low minimum by pushing the atoms around this pair, leaving aside any in which it goes back. Also relaxed: Fe–Si2 (4.24 Å), 0.08 eV higher; Fe–Si1 (2.34 Å), 0.40 eV higher; Fe–Si1 (2.40 Å), 0.46 eV higher; Fe–La (5.26 Å), 3.65 eV higher; La–Si2 (5.19 Å), 3.76 eV higher; La–Si2 (5.24 Å), 3.80 eV higher; Fe–La (5.21 Å), 3.81 eV higher; Fe–La (5.34 Å), 4.44 eV higher; Fe–La (5.29 Å), 4.77 eV higher. Part of that comparison is only on the relaxation's coarser k-points. Fe–La (3.23 Å), La–Si2 (3.23 Å), La–Si2 (3.15 Å), La–Si2 (3.19 Å) and Fe–La (3.26 Å) don't count, since on relaxing one of the two atoms goes back to its own site. Further pairs were relaxed only with that potential, which puts La–Si1 (3.22 Å), La–Si1 (3.26 Å) and La–Si1 (3.63 Å) higher, though it can misrank them.", "The remaining notes are on the crystal's structure and ground state.", "In its magnetic order, a distortion strains the crystal by up to 0.8%, which is averaged out in the structure that is given."]}, "run_times": {"this_property": ["The learned potential PET-OMat, relaxations of a supercell with an antisite pair, 2 runs (64 atoms): 53 s (12 defect positions) and 69 s (6 defect positions) on 16 vCPUs (AMD EPYC).", "r²SCAN relaxation in a fixed cell, 18 runs (64 atoms, 18 k-points, spin-polarised): from 2.8 min (5 steps) to 14 min (25 steps) on 16 vCPUs (AMD EPYC), summing to 95 min.", "r²SCAN single point, 14 runs (spin-polarised): from 13 s (16 atoms, 72 k-points) to 17 min (64 atoms, 144 k-points) on 16 vCPUs (AMD EPYC), summing to 56 min.", "r²SCAN single point, 3 runs (64 atoms, 144 k-points, spin-polarised): 6.4 to 7.6 min each on 32 vCPUs (AMD EPYC), summing to 21 min.", "r²SCAN relaxation in a fixed cell (64 atoms, 18 k-points, spin-polarised, 38 steps): 3.8 h on 16 vCPUs (AMD EPYC).", "r²SCAN single point, with its SCF unconverged (64 atoms, 18 k-points, spin-polarised): 22 min on 16 vCPUs (AMD EPYC).", "r²SCAN single point (64 atoms, 18 k-points, spin-polarised): 19 min on 32 vCPUs (AMD EPYC).", "Together these used 128 vCPU-hours.", "Its runs, timed or not, include those on the perfect crystal."]}}